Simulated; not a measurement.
{"formula": "Ag6PtF12", "space_group": "R-3", "property": "relaxed structure and formation energy", "method": {"name": "r²SCAN", "program": "dft", "known_error": "On oxides and halides in our tests, it missed measured formation enthalpies by 0.07 eV per atom and volumes by 1% on average. Its competing phases and elements may have used any of our builds. Put on one zero, their energies agreed within 0.13 meV per atom in nine of ten, but about one magnetic run in fifty ended in another state."}, "notes": ["A learned potential took the relaxation's first steps, and DFT finished it. No distortion of lower symmetry was looked for, except any that an order of spins or orbitals brings, so the crystal may be unstable against one.", "The values with spin–orbit coupling rest on a further run, with no atom moved and the spins started along c. All the others leave it out.", "The hull is built from a list of measured and predicted phases of these elements, in the same method. Most of those were relaxed by a learned potential and then loosely by DFT, which in a few left the potential's cell as it was.", "In our tests the cohesive energies of 22 transition metals missed by 0.4 eV per atom on average, and a compound carries its elements' errors in proportion.", "The states at the Fermi level are averaged over about 0.1 eV.", "A label such as F1 counts that element's sites, in the structure's order.", "The formation energy is relative to fcc Ag, fcc Pt and F₂ molecules.", "Our list of phases has no other structure of this formula, so none was compared.", "Without a U, r²SCAN can turn an insulating oxide or halide with moments into a metal.", "r²SCAN can give a metal moments that are too large, or that the real one lacks, and can choose the wrong order."], "structure": {"cell": {"a": 10.058, "c": 9.688}, "sites": [["Ag", "18f", 0.0394, 0.2494, 0.6482], ["Pt", "3a", 0, 0, 0], ["F", "18f", 0.0198, 0.229, 0.3965], ["F", "18f", 0.0599, 0.1839, 0.8898]], "relaxed_in": "r²SCAN", "before_relaxation": {"source": "a calculated one from the Alexandria database", "space_group": "R-3", "cell": {"a": 10.256, "c": 9.925}, "sites": [["Ag", "18f", 0.0385, 0.2485, 0.6494], ["Pt", "3a", 0, 0, 0], ["F", "18f", 0.0185, 0.228, 0.3953], ["F", "18f", 0.0526, 0.1815, 0.8906]]}}, "values": {"formation_energy_eV_per_atom": -1.357, "energy_above_hull_meV_per_atom": 0, "cohesive_energy_eV_per_atom": 3.12, "band_gap_eV": 0.0, "states_at_fermi_level_per_eV_per_atom": 0.39, "unenhanced_sommerfeld_coefficient_mJ_per_K2_per_mol_of_atoms": 0.93, "density_g_per_cm3": 6.28, "volume_Å3_per_atom": 14.89, "magnetic_order": "ferromagnetic", "kind_of_order_is_decided_in_this_method": true, "net_moment_μB_per_formula_unit": 2.0, "formation_energy_with_spin_orbit_eV_per_atom": -1.365, "band_gap_with_spin_orbit_eV": 0.0, "states_at_fermi_level_with_spin_orbit_per_eV_per_atom": 0.37, "dimensions_of_bonding": 3, "is_polar": false, "nearest_neighbours_Å": {"Pt–F": 1.95, "Ag–F": 2.18}, "neighbours": {"Ag": "7 F at 2.18 to 2.73 Å", "Pt": "6 F at 1.95 Å [PtF₆ octahedron]", "F1": "4 Ag (1 at 2.18, 1 at 2.19 and 2 at 2.45 Å)", "F2": "1 Pt at 1.95 Å and 3 Ag (1 at 2.47, 1 at 2.66 and 1 at 2.73 Å)"}, "shortest_distances_of_other_pairs_Å": {"Ag–Ag": 3.63, "Ag–Pt": 3.74}, "lowest_mixture_of_other_formulas": [{"formula": "Ag2PtF6", "space_group": "P4_2/mnm", "share_of_atoms": 0.474, "formation_energy_eV_per_atom": -1.451, "structure_is_from": "OQMD"}, {"formula": "Ag3F4", "space_group": "I-42d", "share_of_atoms": 0.368, "formation_energy_eV_per_atom": -1.241, "structure_is_by_analogy": true}, {"formula": "AgF2", "space_group": "Pbca", "share_of_atoms": 0.158, "formation_energy_eV_per_atom": -1.328, "structure_is_from": "the Materials Project"}], "energy_above_that_mixture_meV_per_atom": -3}, "notes_on_the_results": {"notes": ["Through its 7 F, Ag shares edges with 8 Ag and 1 Pt, and corners with 2 Ag and 1 Pt. Through its 6 F, Pt shares edges with 6 Ag, and corners with 6 Ag.", "The relaxed crystal is itself among the listed phases, one from Alexandria.", "Its Fermi level lies about 0.3 eV below a gap of about 1.5 eV, with 2 holes between them for every 19 atoms."]}, "run_times": {"relaxation_and_ground_state": ["The learned potential PET-MAD, first guess at the structure, which DFT may not use (19 atoms): 13 s on 4 vCPUs (AMD EPYC).", "r²SCAN single point, 2 runs (19 atoms): 13 s (5×5×5 k-mesh, light settings) and 25 s (54 k-points, spin-polarised) on 4 vCPUs (AMD EPYC).", "r²SCAN single point, 12 runs (spin-polarised): from 9 s (19 atoms, 128 k-points, light settings) to 43 s (38 atoms, 162 k-points) on 16 vCPUs (AMD EPYC), summing to 4.4 min.", "r²SCAN relaxation (19 atoms, 160 k-points, spin-polarised, 5 steps): 21 s on 16 vCPUs (AMD EPYC).", "r²SCAN single point with band energies, 2 runs (19 atoms, 324 k-points, spin-polarised): 26 s (bands at 3 k-points) and 49 s (bands at 156 k-points) on 16 vCPUs (AMD EPYC).", "r²SCAN single point with density of states (19 atoms, 81 k-points, 648-point k-mesh for the density of states, spin-polarised): 21 s on 16 vCPUs (AMD EPYC).", "r²SCAN+SOC single point with density of states (19 atoms, 81 k-points, 648-point k-mesh for the density of states): 4.2 min on 16 vCPUs (AMD EPYC).", "Together these used 2.9 vCPU-hours."]}}